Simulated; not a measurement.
{"formula": "CdAlSbTe", "space_group": "R3m", "property": "band gap under pressure", "method": {"name": "r²SCAN+rVV10, from cells of slightly less and more volume with the shape and atoms relaxed, at 0 K", "program": "dft", "known_error": "In our tests of r²SCAN on nine mostly stiff crystals without moments, the gap's dE/d ln V was on average 1.0 eV from the measured one and its dE/dP 7 meV per GPa, though a soft crystal's error per GPa can be many times that."}, "notes": ["The slopes leave out spin–orbit coupling, which can change them.", "The remaining notes are on the crystal's structure and ground state.", "The gap in r²SCAN+rVV10 is typically 20 to 30% too narrow, by our tests.", "With spin–orbit coupling a gap in r²SCAN+rVV10 is usually too narrow, so it needn't be nearer the real one than the gap without."], "structure": {"cell": {"a": 4.44, "c": 22.177}, "sites": [["Cd", "3a", 0, 0, 0], ["Al", "3a", 0, 0, 0.4946], ["Sb", "3a", 0, 0, 0.1249], ["Te", "3a", 0, 0, 0.614]], "relaxed_in": "r²SCAN+rVV10", "starting_structure": "a calculated one from the Materials Project"}, "values": {"gap_slope_with_pressure_meV_per_GPa": 120, "gap_slope_with_log_volume_eV": -5.95, "least_direct_gap_slope_with_log_volume_eV": -5.95, "hydrostatic_bulk_modulus_GPa": 49.4}, "ground_state": {"method": "r²SCAN+rVV10", "program": "dft", "energy_above_hull_meV_per_atom": 15, "band_gap_eV": 1.5, "band_gap_with_spin_orbit_eV": 1.27, "magnetic_order": "none"}, "notes_on_the_results": {"notes": ["With 2% less and more volume (steps of 0.02 in ln V), and the shape and atoms relaxed, the pressure changes by +1.03 and −0.94 GPa, which is a bulk modulus of 49.4 GPa. Each 1% of volume changes a by 0.35% and c by 0.29%.", "The r²SCAN+rVV10 gap changes by +119 meV when squeezed and by −119 meV when stretched, so dE/d ln V is −5.95 eV and dE/dP is 120.4 meV per GPa.", "The gap stays direct, so the least direct gap has nearly the same slope."]}, "run_times": {"this_property": ["r²SCAN+rVV10 relaxation in a fixed cell, 5 runs (4 atoms, 338 k-points): from 8 s (1 step) to 20 s (4 steps) on 4 vCPUs (AMD EPYC), summing to 72 s.", "r²SCAN+rVV10 single point with band energies, 3 runs (4 atoms, 75 k-points, bands at 39 k-points): 6 to 10 s each on 4 vCPUs (AMD EPYC), summing to 22 s.", "Together these used 6.3 vCPU-minutes."]}}